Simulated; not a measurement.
{"material": "amorphous SiO₂/largely crystalline HfO₂ with an oxide layer of Ca, at 3.6×10¹⁴ cations/cm²", "family": "thinner and thicker dipole layers between amorphous silica and largely crystalline hafnia", "design": {"dopant": "Ca", "codopant": null, "share": 50, "cations": 4}, "added_cations_1e14_per_cm2": {"Ca": 3.63}, "method": "Learned potentials made this structure. NEP89 quenched the two films, and PET-MAD relaxed them, and then, with every mass set to 25 u, melted the middle of the stack at 5000 K, held it at 3200 K for 4.5 ps, cooled it to 1400 K in 9 ps and then to 100 K, and relaxed it. r²SCAN at 500 eV (PAW, Γ point, dipole correction) then relaxed it for up to 12 steps, towards 0.12 eV/Å. Atoms tagged 0 stayed where the potentials put them, and those tagged 2 moved as one body. The undoped stacks' and crystalline oxides' values were calculated beforehand in the DFT code, with the same PAW files. A threshold shift is the vacuum step of a blank, which is the same stack with a layer of HfO₂, less this stack's. The blank's layer has as many cations as this one. What HSE06 adds to the blank is taken from a blank with eight. No cell was tested for whether bonds still join the silica to the hafnia.", "check_against_measurements": "At this dose the method failed its check. With La, Al and Y, mean shifts from the blank were 0.165 V off, where predicting no shift gives 0.166, though the three came out in the measured order. From the stack with no layer, which wasn't the check's zero, they were 0.05 V off. The measured values were interpolated or scaled from other doses, and the other elements and quantities are unchecked at this one. No measured shift was compared for Ca.", "limits": "There is no silicon channel, gate metal or fixed charge, and the layer was put at the interface by hand. The potentials have no explicit long-range electrostatics. PET-MAD's energies favour large dipoles more than r²SCAN's do, so it probably exaggerates differences between layers. The slab's free faces can set its gap. The melt's height is fixed by an assumed volume for each oxide, which the added thickness mostly repeats.", "note": "This is one small glass. Its step scatters from glass to glass by 0.6 to 1.2 V, depending on the layer, so only the mean of many is a prediction. A state's shares are as the DFT code divides it among the atoms, and another division would give other shares.", "zero_of_the_shifts": "The blank only adds HfO₂ to HfO₂, which should shift nothing, yet its vacuum step lies 0.21 ± 0.05 V from that of the stack with no layer, for an unknown cause. So the zero of these shifts is unsure by about that much, and those from the blank were mostly more negative than the measured ones.", "threshold_shift_of_all_cells_V": {"mean": -0.455, "standard_error": 0.08, "cells": 128, "mean_from_the_stack_with_no_layer": -0.241}, "r2SCAN": {"vacuum_step_hafnia_less_silica_eV": -1.54, "slab_gap_eV": 3.814, "highest_filled_state_shares": {"O": 0.93, "Si": 0.01, "Hf": 0.05, "Ca": 0.02}, "lowest_empty_state_shares": {"O": 0.4, "Si": 0.0, "Hf": 0.6, "Ca": 0.0}, "threshold_shift_V": 1.248, "largest_force_left_eV_per_angstrom": 0.074, "dopants": {"Ca": {"effective_coordination_number": 4.64, "oxygen_bond_angstrom": 2.336, "share_of_its_oxygens_on_Si": 0.25, "share_of_its_oxygens_on_Hf": 0.75}}, "Si_O_Si_bridges": 46, "oxygens_on_one_Si": 4, "O_O_bonds": 0}, "structure_from_the_learned_potentials": {"cell_angstrom": [10.5, 10.5, 28.0], "elements": "O O O O Si O O Si O Si O Si O O O O O Si Si O O Si Si Si O Si O O O Si O O O Si Si O O O Si O Si O O Si O Si O O Si O O O O O Si O O O O O O Si O Si Si O O O Si O O Si O O Hf O O O O O Hf O Hf Hf O O O Hf Hf O Hf Hf O O Hf Hf O O O O O O O O O Hf O O Hf Hf O O O O O O O Hf O O O Hf Hf Hf O Hf Hf O O O Hf O O O Hf O O O Hf O Hf O Hf O Ca O Ca O O O Ca Ca", "tags": "11101010110011101010101001111111010100000111000000000001100111001111000111221212221211212222211111112212122121221211212111211122221221122111212211111111", "positions_angstrom": [[5.292, 5.083, 11.797], [7.793, 8.25, 9.989], [9.715, 2.287, 12.379], [5.884, 2.443, 5.769], [2.647, 0.994, 11.705], [0.564, 1.267, 5.684], [6.23, 1.655, 12.642], [8.22, 1.629, 8.569], [9.05, 6.083, 9.404], [6.818, 5.601, 12.332], [4.979, 0.571, 7.534], [3.121, 4.092, 7.952], [6.695, 9.75, 11.981], [0.364, 9.152, 9.983], [1.172, 7.955, 12.221], [8.508, 2.124, 5.529], [9.25, 9.227, 12.059], [9.2, 8.319, 6.146], [1.518, 8.3, 9.24], [8.0, 7.351, 5.54], [5.606, 0.817, 10.155], [5.835, 0.018, 8.787], [7.739, 8.572, 11.567], [1.862, 1.843, 9.046], [3.276, 1.653, 5.9], [4.302, 8.015, 9.218], [8.463, 1.834, 10.137], [3.52, 4.772, 9.454], [10.356, 5.852, 11.751], [1.312, 6.51, 11.474], [10.046, 3.877, 10.176], [1.444, 6.798, 9.864], [7.012, 6.582, 7.817], [9.319, 5.186, 10.69], [3.934, 6.487, 6.439], [2.996, 8.893, 9.587], [9.583, 1.3, 7.766], [5.411, 6.386, 5.744], [4.66, 1.943, 6.719], [0.157, 7.94, 5.497], [6.974, 6.236, 6.216], [1.336, 0.002, 11.996], [2.984, 1.515, 10.164], [9.862, 2.396, 10.802], [1.915, 0.639, 7.955], [9.534, 1.0, 6.162], [1.792, 3.168, 8.084], [2.84, 7.321, 5.58], [8.152, 7.243, 8.777], [7.395, 0.229, 8.381], [2.162, 9.77, 5.694], [4.149, 7.168, 7.88], [7.429, 4.682, 5.898], [3.195, 5.057, 6.664], [1.643, 8.293, 6.076], [4.033, 0.204, 12.13], [4.588, 7.008, 10.427], [9.048, 9.944, 5.895], [7.467, 2.858, 7.811], [7.218, 7.212, 12.288], [7.891, 4.866, 11.356], [5.596, 0.516, 11.744], [4.41, 3.12, 7.808], [1.981, 0.748, 6.309], [4.011, 5.544, 10.829], [0.557, 1.665, 9.992], [5.55, 8.968, 8.979], [2.359, 2.318, 12.547], [7.337, 3.072, 6.203], [9.196, 7.953, 7.749], [1.437, 8.235, 7.674], [0.39, 9.252, 11.609], [5.713, 3.518, 16.767], [2.088, 3.486, 16.824], [2.198, 0.514, 22.075], [0.446, 6.912, 22.499], [2.539, 1.007, 17.437], [2.202, 9.76, 20.491], [9.198, 8.512, 16.776], [5.699, 9.768, 20.488], [9.197, 0.515, 22.073], [5.699, 7.24, 20.688], [9.194, 9.703, 18.383], [5.698, 0.517, 22.072], [7.516, 5.886, 18.668], [0.212, 0.474, 18.229], [5.698, 1.99, 20.682], [7.268, 2.205, 17.02], [7.449, 8.354, 20.971], [7.449, 4.472, 22.444], [5.698, 5.767, 22.076], [0.45, 3.1, 20.973], [3.95, 4.471, 22.448], [0.426, 8.484, 18.844], [7.478, 7.204, 17.139], [0.6, 2.131, 17.178], [2.683, 5.687, 11.807], [3.944, 3.382, 18.771], [7.043, 5.034, 13.802], [2.036, 6.109, 16.734], [0.448, 4.47, 22.444], [9.199, 7.236, 20.678], [9.171, 5.936, 16.636], [7.452, 6.914, 22.498], [7.457, 8.529, 18.849], [7.449, 3.104, 20.97], [2.198, 7.233, 20.685], [5.888, 6.105, 16.716], [3.947, 8.352, 20.975], [9.196, 4.646, 18.374], [7.449, 9.722, 22.446], [0.447, 9.719, 22.442], [7.416, 3.355, 18.802], [2.198, 1.983, 20.684], [7.733, 0.499, 18.019], [3.966, 9.013, 18.678], [3.946, 6.913, 22.503], [5.673, 4.866, 18.344], [9.2, 1.986, 20.684], [9.232, 3.127, 16.958], [5.399, 1.009, 17.253], [2.219, 4.871, 18.352], [3.948, 3.103, 20.973], [1.794, 2.999, 14.318], [3.954, 5.924, 18.566], [2.068, 9.795, 18.301], [2.198, 5.763, 22.077], [5.698, 4.518, 20.489], [3.948, 1.663, 22.499], [3.95, 9.721, 22.448], [3.928, 2.393, 16.942], [7.447, 1.664, 22.497], [9.196, 9.763, 20.488], [7.587, 2.199, 15.081], [5.84, 9.841, 18.257], [9.199, 4.513, 20.487], [0.448, 1.661, 22.502], [0.374, 5.87, 18.641], [0.426, 7.194, 17.113], [1.871, 8.668, 16.73], [9.198, 5.766, 22.07], [0.462, 3.363, 18.872], [0.449, 8.349, 20.97], [2.201, 4.512, 20.492], [8.285, 0.944, 13.327], [6.023, 8.676, 16.722], [5.709, 3.245, 14.093], [3.73, 2.717, 14.997], [0.542, 1.775, 15.237], [0.736, 4.548, 14.291], [9.112, 4.206, 14.669], [3.952, 7.386, 16.827]]}, "structure_after_r2SCAN": {"cell_angstrom": [10.5, 10.5, 28.0], "elements": "O O O O Si O O Si O Si O Si O O O O O Si Si O O Si Si Si O Si O O O Si O O O Si Si O O O Si O Si O O Si O Si O O Si O O O O O Si O O O O O O Si O Si Si O O O Si O O Si O O Hf O O O O O Hf O Hf Hf O O O Hf Hf O Hf Hf O O Hf Hf O O O O O O O O O Hf O O Hf Hf O O O O O O O Hf O O O Hf Hf Hf O Hf Hf O O O Hf O O O Hf O O O Hf O Hf O Hf O Ca O Ca O O O Ca Ca", "tags": "11101010110011101010101001111111010100000111000000000001100111001111000111221212221211212222211111112212122121221211212111211122221221122111212211111111", "positions_angstrom": [[5.269, 5.073, 11.796], [7.782, 8.222, 10.006], [9.722, 2.278, 12.37], [5.884, 2.443, 5.769], [2.636, 0.957, 11.686], [0.564, 1.267, 5.684], [6.174, 1.642, 12.633], [8.22, 1.629, 8.569], [9.056, 6.076, 9.382], [6.797, 5.574, 12.326], [4.979, 0.571, 7.534], [3.121, 4.092, 7.952], [6.685, 9.737, 11.974], [0.338, 9.12, 9.992], [1.153, 7.92, 12.23], [8.508, 2.124, 5.529], [9.235, 9.185, 12.074], [9.2, 8.319, 6.146], [1.497, 8.28, 9.242], [8.0, 7.351, 5.54], [5.608, 0.824, 10.152], [5.835, 0.018, 8.787], [7.725, 8.544, 11.583], [1.862, 1.843, 9.046], [3.276, 1.653, 5.9], [4.287, 8.012, 9.223], [8.463, 1.821, 10.14], [3.51, 4.767, 9.452], [10.33, 5.834, 11.736], [1.29, 6.481, 11.469], [10.027, 3.866, 10.158], [1.42, 6.776, 9.86], [7.012, 6.582, 7.817], [9.298, 5.176, 10.668], [3.934, 6.487, 6.439], [2.971, 8.873, 9.605], [9.583, 1.3, 7.766], [5.411, 6.386, 5.744], [4.66, 1.943, 6.719], [0.157, 7.94, 5.497], [6.974, 6.236, 6.216], [1.332, -0.04, 11.992], [2.986, 1.498, 10.157], [9.862, 2.388, 10.792], [1.915, 0.639, 7.955], [9.534, 1.0, 6.162], [1.792, 3.168, 8.084], [2.84, 7.321, 5.58], [8.152, 7.243, 8.777], [7.395, 0.229, 8.381], [2.162, 9.77, 5.694], [4.149, 7.168, 7.88], [7.429, 4.682, 5.898], [3.195, 5.057, 6.664], [1.643, 8.293, 6.076], [4.015, 0.147, 12.106], [4.572, 6.999, 10.429], [9.048, 9.944, 5.895], [7.467, 2.858, 7.811], [7.189, 7.194, 12.32], [7.861, 4.872, 11.322], [5.573, 0.492, 11.73], [4.41, 3.12, 7.808], [1.981, 0.748, 6.309], [3.996, 5.535, 10.824], [0.559, 1.654, 9.993], [5.532, 8.974, 9.003], [2.341, 2.276, 12.526], [7.337, 3.072, 6.203], [9.196, 7.953, 7.749], [1.437, 8.235, 7.674], [0.372, 9.217, 11.616], [5.583, 3.414, 16.706], [1.945, 3.386, 16.751], [2.05, 0.405, 22.02], [0.298, 6.804, 22.444], [2.387, 0.906, 17.367], [2.053, 9.652, 20.436], [9.055, 8.394, 16.741], [5.551, 9.659, 20.432], [9.049, 0.406, 22.018], [5.55, 7.132, 20.633], [9.049, 9.59, 18.337], [5.55, 0.409, 22.016], [7.368, 5.778, 18.611], [0.059, 0.359, 18.141], [5.55, 1.882, 20.626], [7.132, 2.095, 16.976], [7.301, 8.246, 20.916], [7.301, 4.364, 22.389], [5.55, 5.659, 22.021], [0.302, 2.992, 20.918], [3.801, 4.363, 22.393], [0.289, 8.376, 18.794], [7.332, 7.088, 17.076], [0.464, 2.027, 17.12], [2.666, 5.667, 11.802], [3.797, 3.272, 18.709], [7.02, 4.981, 13.785], [1.893, 6.007, 16.693], [0.3, 4.362, 22.389], [9.051, 7.127, 20.623], [9.03, 5.811, 16.58], [7.303, 6.806, 22.443], [7.306, 8.413, 18.794], [7.301, 2.996, 20.915], [2.05, 7.125, 20.63], [5.739, 5.999, 16.66], [3.799, 8.244, 20.92], [9.052, 4.541, 18.327], [7.301, 9.614, 22.391], [0.299, 9.611, 22.387], [7.27, 3.24, 18.753], [2.05, 1.875, 20.628], [7.593, 0.375, 17.946], [3.82, 8.913, 18.6], [3.798, 6.804, 22.448], [5.526, 4.758, 18.288], [9.051, 1.878, 20.628], [9.096, 3.027, 16.928], [5.26, 0.907, 17.207], [2.074, 4.761, 18.295], [3.8, 2.995, 20.918], [1.674, 2.93, 14.28], [3.81, 5.814, 18.497], [1.92, 9.694, 18.233], [2.05, 5.655, 22.021], [5.55, 4.41, 20.434], [3.8, 1.555, 22.444], [3.802, 9.613, 22.393], [3.796, 2.285, 16.884], [7.299, 1.556, 22.442], [9.048, 9.655, 20.433], [7.48, 2.122, 15.049], [5.701, 9.729, 18.189], [9.051, 4.404, 20.432], [0.3, 1.553, 22.447], [0.225, 5.768, 18.589], [0.28, 7.087, 17.061], [1.704, 8.581, 16.668], [9.05, 5.658, 22.015], [0.329, 3.252, 18.815], [0.301, 8.241, 20.915], [2.052, 4.404, 20.437], [8.231, 0.95, 13.279], [5.904, 8.584, 16.654], [5.622, 3.218, 14.091], [3.623, 2.651, 14.95], [0.367, 1.731, 15.169], [0.664, 4.505, 14.232], [9.054, 4.124, 14.674], [3.803, 7.279, 16.715]]}, "run_times": ["melt and quench of 2 cells with the learned potential PET-MAD, 64 runs (152 atoms): 1,801 to 5,402 s each on 4 vCPUs (AMD EPYC, Intel Xeon).", "r²SCAN relaxation, 128 runs (152 atoms): 85 to 883 s each on 16 vCPUs (AMD EPYC, Intel Xeon).", "HSE06 single point, 4 runs (152 atoms): 352 to 643 s each on 16 vCPUs (AMD EPYC, Intel Xeon)."]}